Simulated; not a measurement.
{"formula": "TlInSiF6", "space_group": "P3m1", "property": "refractive index and optical absorption", "method": {"name": "r²SCAN by independent particles, moved to HSE06's gap, without excitons, local fields, phonons or spin–orbit coupling", "program": "dft", "known_error": "In our tests on 54 crystals with direct gaps over 1.2 eV, it missed the refractive index measured below the gap by 3% on average, while Abbe numbers were about a quarter too high, and absorption near the edge was often only half the measured."}, "notes": ["The onsets share the error of HSE06's gap. In our tests on ten halides of Tl or Pb, HSE06 without spin–orbit coupling missed the measured gap by 0.3 eV on average, either way.", "In our tests on five halides of Tl or Pb, HSE06's gap with the coupling was 0.4 to 1.0 eV narrower than the measured one.", "The remaining notes are on the crystal's structure and ground state.", "Without spin–orbit coupling, the gap in r²SCAN of a halide of Tl or Pb is typically about 10% too narrow.", "With spin–orbit coupling a gap in r²SCAN is usually too narrow, so it needn't be nearer the real one than the gap without."], "caution": "Some of these results are doubtful; see the notes after them.", "structure": {"cell": {"a": 5.718, "c": 4.946}, "sites": [["Tl", "1a", 0, 0, 0], ["In", "1b", "1/3", "2/3", 0.4183], ["Si", "1c", "2/3", "1/3", 0.6637], ["F", "3d", 0.5253, 0.4747, 0.8579], ["F", "3d", 0.8077, 0.1923, 0.4673]], "relaxed_in": "r²SCAN", "starting_structure": "a calculated one from the Alexandria database"}, "values": {"refractive_index_at_long_wavelengths": 1.73, "electronic_permittivity": 3.0, "refractive_index_at_589_nm": 1.77, "refractive_index_at_589_nm_by_polarisation": {"across c": 1.78, "along c": 1.76}, "birefringence_at_long_wavelengths": 0.021, "birefringence_at_589_nm": 0.022, "abbe_number": 26, "onset_of_direct_absorption_at_1_per_μm_eV": 5.04, "onset_above_band_gap_eV": 0.05, "onset_of_direct_absorption_at_10_per_μm_eV": 5.15, "direct_absorption_at_589_nm_per_μm": 0, "efficiency_of_an_ideal_solar_cell_0.5_μm_thick_by_direct_absorption_percent": 0.0}, "ground_state": {"method": "r²SCAN", "program": "dft", "energy_above_hull_meV_per_atom": 10, "magnetic_order": "none"}, "notes_on_the_results": {"notes": ["Every transition is moved up by 0.64 eV, which makes the least direct gap 5.04 eV, as in HSE06. The band gap in HSE06 is 4.99 eV, and without phonons nothing is absorbed between the two.", "The transition across r²SCAN's least direct gap, at K, is allowed: its Kane energy 2|p|²/m is 2.64 eV, as a mean over polarisations (4.0 across c and 0.00 along c).", "The polarisations' onsets lie close together: their spread, from where one reaches 1 per μm to where all do, is 0.08 eV.", "Up to 12 eV, the mean ε₂, smoothed by 0.1 eV, has 5 peaks, of which the lowest in energy and the most prominent are 3.4 at 5.5 eV, 4.2 at 6.8 eV, 2.9 at 7.8 eV and 2.6 at 8.7 eV.", "Spin–orbit coupling, which is left out, narrows the least direct gap by 0.35 eV, and may move the onsets by as much."]}, "run_times": {"this_property": ["HSE06 single point with band energies (9 atoms, 48 k-points, bands at 2 k-points): 19 s on 16 vCPUs (Intel Xeon).", "r²SCAN single point with independent-particle optics (9 atoms, 150 k-points, 66 bands, k·p interpolation between the k-points): 21 s on 4 vCPUs (AMD EPYC).", "r²SCAN single point with independent-particle optics (9 atoms, 150 k-points, 1 k-point for the optics, 17 empty bands): 9 s on 4 vCPUs (AMD EPYC).", "Together these used 7.1 vCPU-minutes."]}}